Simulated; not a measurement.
{"material": "amorphous Ta₅₆Hf₂₃Al₁₅Ti₆ oxide", "family": "optical oxide films and glasses", "design": {"base": "Ta", "second": "Al", "second_percent": 15, "third": "Hf", "third_percent": 23, "fourth": "Ti", "fourth_percent": 6}, "nominal_atomic_percent": {"Al": 4.68, "Hf": 7.18, "O": 68.8, "Ta": 17.47, "Ti": 1.87}, "method": "One cell of this glass, which learned potentials quenched from the melt and DFT then relaxed. One cell's values scatter about the glass's. Springs kept the hot anions from pairing. So fast a quench leaves more disorder than a real glass has, and the composition may really crystallise or unmix. VASP then calculated the cells in r²SCAN+rVV10 at one k-point, without spin. A cell counts as relaxed if no force is over 0.15 eV/Å. A learned potential proposes how the ions follow a strain or a field, and directions in which it slides are pinned. That can leave one cell's modulus a fifth too high. The moduli are Voigt's averages, an upper bound. Neighbours are counted within 1.32 times the cation's usual distance to its three nearest anions, and their means are over the cations. The mean bond length averages each kind of bond's median. The formation energy is from the elements' crystals and molecules, whose runs had their own cutoff and k-meshes, with no correction. The electrons' responses are plain r²SCAN's. The spectrum is of independent electrons on a finer mesh, with the empty bands raised by HSE06's shift. Tauc's line is fitted where α is 30,000 to 200,000 per cm, and no gap is given where it ends well below the cells' lowest transitions. The index is at 633 nm, from ε∞ in a finite field, with that spectrum's dispersion.", "check_against_measurements": {"summary": "Against measurements on dense films and bulk glasses of oxides and oxynitrides, this method's mean error, and its root-mean-square error in a change, were: density 1% low and 5% (45 cases); Young's modulus 18% low and 21% (29 cases); index 1% high and 3% (34 cases); dielectric constant κ 3% low and 37% (76 cases); Tauc gap 13% low and 23% (31 cases, and 1 with no value). Over amorphous materials of all sorts, they were 1% high and 2% for 50 bond lengths, and 1% high and 13% for 53 coordination numbers. No formation energy or thermal conductivity was compared.", "properties": {"density": {"bar": "met", "least_change_taken_as_resolved": "12%"}, "Young's modulus": {"bar": "missed, with an error in a change of 21% (23% among films), against a bar of 11% and 64% for predicting no change", "least_change_taken_as_resolved": "26%"}, "refractive index": {"bar": "missed, with an error in a change of 4.1% among films, against a bar of 3.5% and 19% for predicting no change", "least_change_taken_as_resolved": "7%"}, "dielectric constant κ": {"bar": "missed, with an error in a change of 37% (45% among films), against a bar of 15% and 90% for predicting no change", "least_change_taken_as_resolved": "57%"}, "Tauc gap": {"bar": "missed, with an error in a change of 23%, against a bar of 9% and 39% for predicting no change", "least_change_taken_as_resolved": "26%"}, "mean bond length": {"bar": "missed, with an error in a change of 2.7% among films, against a bar of 2% and 22% for predicting no change", "least_change_taken_as_resolved": "4%"}, "mean coordination number": {"bar": "missed, with an error in a change of 13% (15% among films), against a bar of 10% and 69% for predicting no change", "least_change_taken_as_resolved": "17%"}}}, "atoms_in_the_cell": {"Al": 5, "Hf": 7, "O": 68, "Ta": 17, "Ti": 2}, "density_g_per_cm3": 7.344, "youngs_modulus_gpa": 112.635, "mean_coordination": 5.742, "mean_bond_length_angstrom": 1.991, "formation_energy_ev_per_atom": -3.211, "bulk_modulus_gpa": 97.411, "shear_modulus_gpa": 43.08, "failures": [], "structure_from_the_learned_potential": {"cubic_cell_side_angstrom": 10.907, "positions_angstrom": {"Al": [[5.008, 10.85, 9.519], [8.996, 1.649, 10.636], [10.614, 6.214, 4.03], [7.442, 4.875, 6.8], [4.572, 4.509, 6.286]], "Hf": [[4.744, 1.988, 4.719], [3.232, 10.606, 6.637], [9.607, 8.142, 1.799], [10.548, 9.778, 4.929], [0.139, 2.642, 4.273], [6.791, 10.123, 5.337], [1.485, 1.428, 10.124]], "O": [[1.602, 8.405, 9.304], [0.634, 3.241, 6.077], [3.993, 3.983, 4.569], [6.36, 2.776, 3.538], [8.11, 3.385, 5.968], [10.056, 9.538, 3.085], [8.432, 1.467, 8.984], [4.404, 10.071, 8.084], [7.633, 4.61, 2.402], [1.619, 3.344, 3.131], [3.914, 6.267, 5.583], [0.09, 7.652, 5.093], [0.991, 2.938, 8.825], [8.608, 6.247, 6.782], [10.207, 4.628, 1.149], [7.944, 2.945, 0.455], [7.251, 0.735, 6.47], [5.676, 7.162, 0.189], [8.287, 6.688, 0.685], [0.152, 10.882, 9.787], [7.226, 3.91, 8.258], [6.287, 9.922, 10.448], [1.872, 1.173, 1.268], [0.46, 8.564, 0.721], [9.122, 8.832, 10.685], [10.025, 8.52, 8.142], [5.66, 1.462, 8.924], [7.263, 0.004, 3.567], [0.262, 6.867, 2.47], [2.975, 1.645, 5.81], [8.762, 9.331, 5.864], [3.242, 4.079, 7.342], [1.151, 6.16, 0.026], [5.506, 2.948, 6.32], [1.54, 9.534, 5.855], [7.535, 7.603, 8.941], [4.375, 3.655, 1.554], [4.174, 7.334, 8.523], [10.603, 2.356, 10.753], [4.887, 0.034, 5.313], [3.603, 0.228, 10.633], [1.556, 5.706, 4.594], [2.351, 9.44, 2.042], [3.766, 8.641, 5.953], [5.798, 5.689, 6.967], [9.494, 4.758, 9.661], [7.49, 8.776, 1.741], [8.511, 0.388, 0.872], [3.741, 1.418, 2.885], [5.104, 10.0, 1.997], [6.239, 4.737, 0.32], [7.094, 5.391, 4.836], [1.982, 6.986, 7.261], [3.228, 7.459, 0.25], [8.856, 6.944, 3.389], [6.419, 8.137, 4.404], [9.193, 2.24, 3.512], [2.011, 3.379, 0.149], [5.165, 6.065, 2.823], [2.289, 0.96, 8.134], [0.152, 0.762, 4.823], [3.714, 5.282, 10.015], [2.805, 7.523, 3.508], [5.995, 1.403, 1.161], [1.126, 5.32, 8.758], [9.919, 4.578, 4.22], [2.794, 5.581, 1.879], [6.536, 8.597, 6.893]], "Ta": [[6.93, 6.654, 3.494], [0.415, 4.38, 10.303], [8.551, 4.834, 0.379], [2.389, 6.615, 9.322], [7.11, 8.194, 10.698], [2.0, 2.741, 7.205], [4.954, 7.479, 6.923], [7.06, 2.08, 7.878], [6.982, 10.696, 1.745], [10.842, 9.077, 9.814], [8.173, 3.639, 4.113], [3.487, 10.814, 1.64], [3.307, 5.568, 3.692], [1.942, 7.517, 1.629], [2.034, 7.555, 5.57], [6.247, 3.222, 1.571], [8.445, 7.97, 7.314]], "Ti": [[2.636, 2.807, 1.799], [4.54, 5.69, 0.592]]}}, "structure_relaxed_by_dft": {"cubic_cell_side_angstrom": 10.847, "positions_angstrom": {"Al": [[4.968, 10.799, 9.487], [8.979, 1.601, 10.564], [10.462, 6.219, 4.041], [7.433, 4.857, 6.746], [4.558, 4.491, 6.25]], "Hf": [[4.751, 1.953, 4.716], [3.207, 10.55, 6.61], [9.545, 8.083, 1.787], [10.496, 9.775, 4.875], [0.191, 2.671, 4.196], [6.758, 10.056, 5.329], [1.495, 1.426, 10.079]], "O": [[1.656, 8.409, 9.291], [0.584, 3.21, 6.034], [4.041, 3.944, 4.55], [6.348, 2.713, 3.512], [8.094, 3.34, 5.964], [9.976, 9.507, 3.047], [8.415, 1.45, 8.911], [4.375, 10.001, 8.056], [7.606, 4.553, 2.376], [1.771, 3.529, 3.199], [3.84, 6.202, 5.534], [0.046, 7.668, 5.065], [0.974, 2.926, 8.788], [8.622, 6.209, 6.669], [10.101, 4.6, 1.097], [7.907, 2.887, 0.429], [7.195, 0.756, 6.421], [5.644, 7.103, 0.112], [8.22, 6.643, 0.688], [0.121, 0.008, 9.753], [7.202, 3.934, 8.242], [6.259, 9.873, 10.387], [1.84, 1.216, 1.316], [0.464, 8.523, 0.739], [9.08, 8.767, 10.62], [10.025, 8.481, 8.078], [5.628, 1.47, 8.898], [7.202, 10.836, 3.549], [0.24, 6.802, 2.477], [2.968, 1.648, 5.785], [8.724, 9.326, 5.816], [3.202, 4.082, 7.283], [1.138, 6.147, 0.037], [5.493, 2.929, 6.326], [1.519, 9.511, 5.828], [7.558, 7.512, 8.873], [4.369, 3.627, 1.509], [4.174, 7.259, 8.426], [10.558, 2.351, 10.723], [4.853, 0.01, 5.3], [3.556, 0.243, 10.599], [1.432, 5.667, 4.684], [2.308, 9.387, 2.116], [3.729, 8.59, 5.892], [5.791, 5.665, 6.886], [9.442, 4.757, 9.539], [7.416, 8.69, 1.739], [8.471, 0.358, 0.862], [3.718, 1.427, 2.907], [5.052, 9.909, 1.984], [6.242, 4.7, 0.295], [7.036, 5.298, 4.784], [1.945, 6.995, 7.257], [3.24, 7.429, 0.276], [8.777, 6.912, 3.391], [6.304, 8.023, 4.465], [9.189, 2.205, 3.471], [2.019, 3.379, 0.146], [5.142, 6.003, 2.727], [2.268, 0.957, 8.097], [0.27, 0.792, 4.702], [3.688, 5.236, 9.979], [2.735, 7.397, 3.514], [5.928, 1.366, 1.152], [1.13, 5.306, 8.713], [9.86, 4.55, 4.184], [2.777, 5.529, 1.855], [6.536, 8.584, 6.901]], "Ta": [[6.835, 6.588, 3.456], [0.396, 4.367, 10.256], [8.439, 4.802, 0.282], [2.415, 6.588, 9.265], [7.087, 8.138, 10.606], [1.972, 2.731, 7.159], [4.961, 7.45, 6.821], [7.021, 2.1, 7.833], [6.931, 10.612, 1.724], [10.811, 9.039, 9.764], [8.135, 3.583, 4.093], [3.443, 10.753, 1.674], [3.084, 5.406, 3.726], [1.919, 7.459, 1.636], [1.995, 7.539, 5.554], [6.242, 3.183, 1.548], [8.449, 7.924, 7.245]], "Ti": [[2.662, 2.841, 1.78], [4.515, 5.686, 0.625]]}}, "run_times": ["melt and quench on the learned potential PET-MAD-S 1.6 (with VASP's single points, to correct its pressure), 6 runs (99 to 100 atoms): 6,434 to 9,518 s each on 4 vCPUs (AMD EPYC).", "r²SCAN+rVV10 relaxation in VASP, 6 runs (99 to 100 atoms): 427 to 2,940 s each on 16 vCPUs (AMD EPYC, Intel Xeon).", "r²SCAN response to a field in VASP, 4 runs (99 to 100 atoms): 1,026 to 2,840 s each on 16 vCPUs (AMD EPYC).", "r²SCAN+rVV10 force constants in VASP, 4 runs (99 to 100 atoms): 469 to 1,152 s each on 16 vCPUs (AMD EPYC, Intel Xeon).", "r²SCAN+rVV10 elastic constants in VASP, 6 runs (99 to 100 atoms): 735 to 1,400 s each on 16 vCPUs (AMD EPYC, Intel Xeon).", "HSE06 levels in VASP, 4 runs (99 to 100 atoms): 281 to 456 s each on 16 vCPUs (AMD EPYC, Intel Xeon).", "r²SCAN optical spectrum in VASP, 4 runs (99 to 100 atoms): 683 to 1,558 s each on 16 vCPUs (AMD EPYC, Intel Xeon)."]}